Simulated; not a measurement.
{"material": "amorphous Y₀.₇Ba₀.₃O₁.₃₅ on GaN", "family": "amorphous insulators on GaN and silicon carbide", "design": {"channel": "GaN", "host": "Y", "guest": "Ba", "share": 0.3, "nitrogen": 0}, "what": "one cell of amorphous Y₀.₇Ba₀.₃O₁.₃₅", "formula": "Ba12Y28O54", "method": "Quenched from the melt with the learned potential PET-MAD, which also gave the vibrations, and relaxed with its cell in r²SCAN (our DFT code). The gap with vibrations is from one snapshot, so its difference from the gap at rest is noisy. A gap is at Γ. It passes over one filled level for every 20 anions, and up to as many empty ones that are spread over fewer than ten atoms. The optical permittivity is from r²SCAN in VASP.", "check_against_measurements": {"summary": "Barriers for holes were compared with 18 photoemission values from three groups, mostly of simple oxides on GaN. A change of insulator within one group's values was 0.63 eV off, against 1.03 eV for predicting no change, but among the metal oxides alone it was hardly better than predicting no change. Barriers for electrons failed the same check (1.6 eV off, no better than no change), and oxynitrides, the interface's own dipole and the other properties are unchecked.", "properties": {"barrier for holes": {"bar": "missed, with an error in a change of 0.63 eV, where 0.5 was allowed and predicting no change gives 1.03", "least_change_taken_as_resolved": "0.65 eV"}}, "failed": {"barrier for electrons": "an error in a change of 1.63 eV, against a bar of 0.50 and 1.60 for predicting no change"}}, "known_limit": "Against 12 measured cases on GaN and SiC, ten of this method's conduction edges were within about 0.8 eV, as often high as low. MgO's was about 3 eV too low, and that of an oxide of Al and Ti 1.5 eV too high. So a change in the barrier for electrons between insulators was no better than predicting none.", "caveats": ["By our own rule, a cell is partly crystallised if its cations' strongest Bragg peak is over half a perfect crystal's. Glassy ones have 0.15 to 0.4 of it, and some lie between.", "The hybrid's gaps of these glasses can miss those of real films by about 2 eV either way. Silica's is 9.9 eV against a measured 8.9 (Afanas'ev and Stesmans, 2000), and MgO's barriers on GaN are 2.3 eV for holes and 0.1 for electrons, against a measured 1.2 and 2.8 (Supardan and colleagues, 2019)."], "quench_ps": 13.8, "partly_crystallised": false, "density_g_cm3": 4.969, "optical_permittivity_zz": 3.632, "gap_ev": {"r2scan": 3.524, "hse06": 4.451, "dielectric_dependent_pbe0": 5.402, "dielectric_dependent_pbe0_with_vibrations": 5.357}, "cations": {"Ba": {"anions_around": 5.25, "median_bond_angstrom": 2.705}, "Y": {"anions_around": 5.679, "median_bond_angstrom": 2.255}}, "largest_force_left_ev_angstrom": 0.055, "structure_from_learned_potential": {"lattice_angstrom": [[11.908, 0.0, 0.0], [0.0, 11.908, 0.0], [0.0, 0.0, 11.908]], "sites_fractional": [["O", 0.2309, 0.548, 0.182], ["Y", 0.3439, 0.077, 0.3406], ["Y", 0.9806, 0.693, 0.0404], ["Y", 0.1303, 0.8989, 0.3127], ["O", 0.9771, 0.587, 0.6236], ["Ba", 0.425, 0.5241, 0.2765], ["Y", 0.7023, 0.7299, 0.9961], ["Y", 0.7722, 0.5161, 0.1726], ["O", 0.3814, 0.8536, 0.8912], ["Y", 0.058, 0.177, 0.8571], ["O", 0.6942, 0.8608, 0.3407], ["O", 0.9585, 0.1928, 0.4923], ["Y", 0.0432, 0.0416, 0.5459], ["Ba", 0.555, 0.2513, 0.1288], ["Y", 0.0798, 0.9617, 0.0384], ["O", 0.8443, 0.4144, 0.3114], ["O", 0.3749, 0.1747, 0.4877], ["O", 0.1911, 0.0876, 0.9439], ["O", 0.4551, 0.9952, 0.1611], ["Y", 0.9513, 0.7766, 0.5378], ["Y", 0.5287, 0.8473, 0.2555], ["O", 0.1297, 0.7387, 0.4902], ["O", 0.9627, 0.9159, 0.408], ["Y", 0.4911, 0.8085, 0.745], ["O", 0.294, 0.4216, 0.6083], ["O", 0.9601, 0.2411, 0.0014], ["O", 0.4693, 0.1119, 0.9614], ["Y", 0.3214, 0.0968, 0.0758], ["O", 0.7318, 0.511, 0.5169], ["O", 0.1199, 0.7949, 0.9812], ["Ba", 0.8773, 0.1833, 0.2874], ["O", 0.3364, 0.8481, 0.6464], ["O", 0.3813, 0.4863, 0.9558], ["O", 0.7704, 0.1619, 0.8454], ["O", 0.6902, 0.202, 0.3839], ["Y", 0.4574, 0.2888, 0.5932], ["Y", 0.6772, 0.7092, 0.4619], ["O", 0.1842, 0.0359, 0.426], ["O", 0.7725, 0.7811, 0.6032], ["O", 0.864, 0.7243, 0.8976], ["O", 0.9246, 0.9742, 0.1503], ["Y", 0.5205, 0.9362, 0.9836], ["Y", 0.5517, 0.4956, 0.9012], ["O", 0.5368, 0.7681, 0.0879], ["O", 0.5947, 0.6819, 0.8509], ["Y", 0.0307, 0.4925, 0.8218], ["Ba", 0.8123, 0.9124, 0.7789], ["Y", 0.7991, 0.3246, 0.9464], ["O", 0.0393, 0.7528, 0.2229], ["O", 0.8745, 0.4007, 0.7905], ["Y", 0.3644, 0.7891, 0.473], ["Ba", 0.623, 0.0344, 0.4961], ["Y", 0.6685, 0.3791, 0.3947], ["O", 0.4934, 0.4684, 0.7292], ["Ba", 0.3153, 0.0537, 0.7486], ["O", 0.6103, 0.323, 0.922], ["Y", 0.4534, 0.5464, 0.5708], ["Ba", 0.1601, 0.8025, 0.7686], ["O", 0.7531, 0.2107, 0.1007], ["O", 0.6192, 0.4479, 0.2323], ["Y", 0.161, 0.6389, 0.3166], ["O", 0.3994, 0.2459, 0.7612], ["Ba", 0.7644, 0.5944, 0.7277], ["Y", 0.3097, 0.4122, 0.797], ["Y", 0.8635, 0.832, 0.2673], ["Ba", 0.1507, 0.3794, 0.084], ["Ba", 0.8182, 0.2588, 0.6422], ["Y", 0.8252, 0.0674, 0.0138], ["O", 0.8136, 0.694, 0.1441], ["O", 0.502, 0.4154, 0.4586], ["O", 0.0137, 0.524, 0.9996], ["O", 0.4535, 0.9419, 0.4038], ["Ba", 0.1727, 0.2802, 0.492], ["O", 0.5666, 0.9725, 0.7775], ["O", 0.967, 0.0162, 0.905], ["Y", 0.578, 0.1713, 0.8199], ["O", 0.5177, 0.6967, 0.3608], ["O", 0.0921, 0.4888, 0.4244], ["O", 0.1427, 0.353, 0.8572], ["O", 0.9969, 0.9039, 0.6581], ["Ba", 0.32, 0.6937, 0.0296], ["O", 0.8597, 0.6801, 0.3938], ["O", 0.1189, 0.1418, 0.6818], ["O", 0.5271, 0.7129, 0.5864], ["O", 0.315, 0.6073, 0.4646], ["Y", 0.1674, 0.5716, 0.5755], ["O", 0.3316, 0.2177, 0.2071], ["O", 0.1976, 0.0012, 0.1778], ["Y", 0.9102, 0.5171, 0.4515], ["O", 0.7072, 0.9207, 0.9889], ["O", 0.2773, 0.7879, 0.3041], ["O", 0.7228, 0.5136, 0.9991], ["O", 0.6126, 0.2059, 0.6375], ["O", 0.1892, 0.5782, 0.7627]]}, "structure_after_r2scan": {"lattice_angstrom": [[11.949, 0.294, -0.023], [0.294, 11.641, 0.079], [-0.023, 0.079, 12.024]], "sites_fractional": [["O", 0.2381, 0.5559, 0.1882], ["Y", 0.3324, 0.0774, 0.3317], ["Y", 0.9896, 0.693, 0.0478], ["Y", 0.1158, 0.9108, 0.304], ["O", 0.9736, 0.5869, 0.6208], ["Ba", 0.4278, 0.5185, 0.284], ["Y", 0.7135, 0.721, 0.9942], ["Y", 0.7755, 0.5082, 0.1757], ["O", 0.3837, 0.8564, 0.8934], ["Y", 0.055, 0.1842, 0.8536], ["O", 0.69, 0.856, 0.337], ["O", 0.9469, 0.2003, 0.4968], ["Y", 0.0367, 0.0416, 0.5448], ["Ba", 0.5595, 0.2425, 0.1364], ["Y", 0.0854, 0.9689, 0.0347], ["O", 0.8485, 0.4072, 0.3149], ["O", 0.3623, 0.1802, 0.475], ["O", 0.1928, 0.0892, 0.939], ["O", 0.4508, 0.9875, 0.1535], ["Y", 0.9432, 0.7779, 0.5355], ["Y", 0.5281, 0.842, 0.2532], ["O", 0.123, 0.7443, 0.4953], ["O", 0.9502, 0.9238, 0.4043], ["Y", 0.4888, 0.8069, 0.745], ["O", 0.299, 0.4237, 0.6085], ["O", 0.9548, 0.2256, 0.9985], ["O", 0.4729, 0.1146, 0.9618], ["Y", 0.3234, 0.0986, 0.0692], ["O", 0.7375, 0.5032, 0.5203], ["O", 0.1263, 0.7947, 0.9874], ["Ba", 0.885, 0.1746, 0.2834], ["O", 0.3301, 0.8506, 0.6483], ["O", 0.3749, 0.4859, 0.9624], ["O", 0.7667, 0.1569, 0.8449], ["O", 0.6862, 0.1918, 0.3639], ["Y", 0.4499, 0.2819, 0.5835], ["Y", 0.6751, 0.7048, 0.4616], ["O", 0.1715, 0.0441, 0.4186], ["O", 0.7642, 0.786, 0.5981], ["O", 0.8768, 0.7088, 0.8953], ["O", 0.9344, 0.9697, 0.1504], ["Y", 0.527, 0.9314, 0.9802], ["Y", 0.546, 0.5034, 0.9089], ["O", 0.5478, 0.7604, 0.0873], ["O", 0.6022, 0.6866, 0.851], ["Y", 0.0285, 0.5004, 0.8302], ["Ba", 0.8054, 0.9148, 0.7787], ["Y", 0.7953, 0.3234, 0.9466], ["O", 0.0382, 0.7506, 0.2294], ["O", 0.8845, 0.3941, 0.7973], ["Y", 0.3602, 0.7977, 0.474], ["Ba", 0.629, 0.0266, 0.4857], ["Y", 0.6756, 0.3708, 0.3966], ["O", 0.4837, 0.4894, 0.7408], ["Ba", 0.3147, 0.0549, 0.7555], ["O", 0.609, 0.3276, 0.9157], ["Y", 0.4542, 0.5482, 0.573], ["Ba", 0.1503, 0.8133, 0.7721], ["O", 0.7565, 0.2098, 0.0993], ["O", 0.6241, 0.4435, 0.2367], ["Y", 0.1642, 0.643, 0.3253], ["O", 0.4022, 0.2475, 0.7554], ["Ba", 0.7649, 0.5939, 0.724], ["Y", 0.3107, 0.4192, 0.7957], ["Y", 0.8605, 0.8269, 0.2666], ["Ba", 0.1868, 0.388, 0.0811], ["Ba", 0.8108, 0.262, 0.649], ["Y", 0.8315, 0.0641, 0.0097], ["O", 0.8218, 0.6871, 0.144], ["O", 0.5102, 0.4127, 0.4644], ["O", 0.026, 0.5214, 0.0082], ["O", 0.4519, 0.9439, 0.3984], ["Ba", 0.1642, 0.279, 0.5045], ["O", 0.5639, 0.9696, 0.7812], ["O", 0.9727, 0.009, 0.8979], ["Y", 0.5752, 0.173, 0.8176], ["O", 0.5168, 0.6917, 0.3617], ["O", 0.0963, 0.4909, 0.4284], ["O", 0.1465, 0.3533, 0.8541], ["O", 0.9819, 0.9066, 0.6544], ["Ba", 0.3225, 0.7036, 0.0411], ["O", 0.8581, 0.6772, 0.3949], ["O", 0.1147, 0.1353, 0.6804], ["O", 0.5262, 0.7158, 0.5844], ["O", 0.3147, 0.613, 0.4678], ["Y", 0.1655, 0.576, 0.5789], ["O", 0.3341, 0.2229, 0.1974], ["O", 0.1967, 0.0139, 0.1765], ["Y", 0.9138, 0.5091, 0.4533], ["O", 0.7148, 0.9163, 0.9898], ["O", 0.2685, 0.7998, 0.3093], ["O", 0.7236, 0.51, 0.0026], ["O", 0.6113, 0.1999, 0.6315], ["O", 0.1827, 0.5823, 0.7638]]}, "run_times": ["r²SCAN and HSE06 on the channel's crystal in our DFT code (4 atoms): 11 s on 16 vCPUs (Intel Xeon).", "melt, quench and vibrations of the glass with PET-MAD, 6 runs (94 atoms): 1,695 to 3,672 s each on 4 vCPUs (AMD EPYC).", "r²SCAN relaxation of the glass in our DFT code, 6 runs (94 atoms): 184 to 677 s each on 16 vCPUs (Intel Xeon).", "levels of the glass in our DFT code, once with HSE06 and twice with dielectric-dependent PBE0, 6 runs (94 atoms): 364 to 770 s each on 16 vCPUs (Intel Xeon).", "melt and quench of the insulator on the channel with PET-MAD, 10 runs (278 atoms): 1,029 to 1,804 s each on 16 vCPUs (AMD EPYC).", "r²SCAN relaxation of the stack in our DFT code, 10 runs (368 atoms): 343 to 2,339 s each on 16 vCPUs (Intel Xeon)."]}